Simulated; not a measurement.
{"formula": "LaPdIn5", "space_group": "P4/mmm", "property": "surface energy and work function", "of": {"face": "(1 1 2)", "termination": "2 In, with LaPdIn at 0.27 Å beneath it as cut"}, "method": {"name": "r²SCAN on a slab", "program": "dft", "known_error": "In our r²SCAN tests, work functions were 0.2 eV too low on average and up to 0.7 (37 faces of 16 crystals), and five elements' mean surface energies within 21% of measurement; compounds' are untested."}, "notes": ["The surface stress is rough: in our test on one face of a metal, it went from 0.8 to 1.9 N/m with the mesh and the thickness.", "The cut breaks 14.6 In–In (2.99 to 3.37 Å), 8.8 La–In (3.33 to 3.37 Å) and 5.8 Pd–In (2.81 Å) bonds per nm², for the two new faces together.", "The slab is bare and stoichiometric. A learned potential (PET-OMat) chose its cut and starting positions, from which r²SCAN relaxed it. A reconstruction may have been missed, and no other thickness was tried."], "values": {"surface_energy_J_per_m2": 0.73, "work_function_eV": 3.9, "tensile_surface_stress_averaged_over_directions_N_per_m": 1.4, "outer_atoms_move_out_from_slab_middle_A": {"In": 0.05}}, "structure": {"cell": {"a": 4.759, "c": 7.636}, "sites": [["La", "1a", 0, 0, 0], ["Pd", "1b", 0, 0, 0.5], ["In", "1c", 0.5, 0.5, 0], ["In", "4i", 0, 0.5, 0.3044]], "relaxed_in": "r²SCAN", "starting_structure": "a calculated one from the Alexandria database", "slab": {"atoms": 35, "thickness_A": 12.6, "surface_cell": {"a": 6.73, "b": 10.18, "gamma": 90.0}}}, "ground_state": {"method": "r²SCAN", "program": "dft", "energy_above_hull_meV_per_atom": 0, "magnetic_order": "none"}, "run_times": {"this_property": ["The learned potential PET-OMat, first guess at the structure, which DFT may not use (7 atoms): 9 s on 4 vCPUs (Intel Xeon).", "The learned potential PET-OMat, screening and relaxations of candidate slabs, 3 runs (at most 112 atoms): from 27 s (1 face) to 3.7 min (13 faces) on 16 vCPUs, summing to 4.8 min.", "r²SCAN relaxation in a fixed cell, 5 runs (cell with vacuum): from 22 s (14 atoms, 64 k-points, 4 steps) to 79 s (35 atoms, 24 k-points, 5 steps) on 16 vCPUs, summing to 4.5 min.", "r²SCAN single point, 6 runs: from 22 s (14 atoms, 9×9×9 k-mesh) to 2.7 min (42 atoms, 48 k-points, cell with vacuum) on 16 vCPUs (Intel Xeon), summing to 7.6 min.", "r²SCAN single point, 4 runs: from 44 s (7 atoms, 1,296 k-points) to 3.2 min (7 atoms, 1,404 k-points) on 4 vCPUs (Intel Xeon), summing to 6.1 min.", "Together these used 4.9 vCPU-hours.", "These runs were for 5 cuts of its faces together."]}}